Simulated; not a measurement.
{"title": "On CaF₂(111), Al(CH₃)₃ hands one CH₃ to one Ca atom, and leaves with one of the surface's halogen atoms", "sort": "barrier of a ligand exchange", "process": "A model of a step in thermal atomic layer etching. Materials and reagents are varied systematically, so this pair needn't be a known or workable etch.", "equation": "F* + Al(CH₃)₃ → CH₃* + AlF(CH₃)₂", "notation": "A star marks what is bound to the surface. Each gas is the one written molecule, though some would condense or form dimers, as those of Al and Ga do strongly.", "surface": "CaF₂(111). The reacting atom is one of the top Ca atoms, chosen for its low coordination. It starts with 7 F as neighbours, of which no F is terminal. Only paths that hand the ligand to that atom were searched.", "series": [{"series": "On fluorides and fluorinated surfaces, Al(CH₃)₃ hands one CH₃ to a metal atom, and leaves with one of the surface's halogen atoms", "what_changes": "the surface", "here": "CaF₂(111)"}, {"series": "On the (111) face of a fluorite difluoride, Al(CH₃)₃ hands one CH₃ to a metal atom, and leaves with one of the surface's halogen atoms", "what_changes": "the compound", "here": "CaF₂"}, {"series": "On CaF₂(111), a reagent hands one CH₃ to one Ca atom, and leaves with one of the surface's halogen atoms", "what_changes": "the reagent", "here": "Al(CH₃)₃"}, {"series": "On CaF₂(111), M(CH₃)₃ hands one CH₃ to one Ca atom, and leaves with one of the surface's halogen atoms", "what_changes": "the central atom M", "here": "Al"}, {"series": "On CaF₂(111), a compound of Al hands one CH₃ to one Ca atom, and leaves with one of the surface's halogen atoms", "what_changes": "the ligands that stay", "here": "Al(CH₃)₃"}, {"series": "On CaF₂(111), Al(CH₃)₂L hands one L to one Ca atom, and leaves with one of the surface's halogen atoms", "what_changes": "the ligand L", "here": "CH₃"}, {"series": "On CaF₂(111), Al(CH₃)₃ hands one CH₃ after another to one Ca atom", "what_changes": "the number that the atom has already", "here": 0}, {"series": "On CaF₂(111), AlL₃ hands one L to one Ca atom, and leaves with one of the surface's halogen atoms", "what_changes": "the ligand L", "here": "CH₃"}], "method": {"slab": "The slab was cut from the crystal, at r²SCAN+rVV10's lattice, as a stoichiometric and nonpolar one whose ending the learned potential PET-MAD chose. Both its sides were relaxed in r²SCAN+rVV10 before its lowest atoms were held. For this record DFT relaxed all but the 24 held atoms of the slab's 108 (Ca₃₆F₇₂), in a periodic cell of 13.27 by 13.27 Å at 60° (1.52 nm²) that is 25 Å high.", "dft": "Plane-wave PAW DFT, with a cutoff of 570 eV (around which the plane waves fade out), the Γ point alone, Gaussian smearing of 0.02 eV and a dipole correction. Each gas is one molecule in a box, at the same cutoff. Structures were converged on r²SCAN+rVV10's own forces, to 0.03 eV/Å unless a doubt says otherwise, by our optimiser, in which a learned potential only chooses the next point. Each energy is then a single point with a search for lower electronic states, magnetic ones included. The values in HSE06-D3(BJ), rev-vdW-DF2, RPBE and ωB97M-V are such single points on r²SCAN+rVV10's structures, and not those methods' own minima or saddles. RPBE has no dispersion term, so can put a state that dispersion binds, as it does a large adsorbed molecule, far too high.", "search": "Paths were searched with the potential PET-MAD (PET-MAD-S 1.6, learned from r²SCAN without spin), with D3(BJ) added. From 48 choices of reacting atoms it relaxed 160 poses with the bonds half made, tried to climb from 24 of them to saddles, and drove the bonds from 20 other starts, and found 20 paths, repeats included. The choices were of these sorts: Al goes to a bridging F of the same Ca atom; Al goes to a bridging F that isn't bonded to that Ca atom. 2 of the lowest paths were then tried in DFT. The record gives one that runs downhill from the gas if there is one, and otherwise the lowest, preferring those without side reactions. A lower path, or another reaction altogether, may exist. Any barrier between the gas and the path's start wasn't searched for in DFT. Where a path's products lie above its saddle, it was ranked mostly by their energy in the potential. The potential also searched for deeper bound states, from about 30 starts in which the ligand had already passed. By the potential, none was deep enough for its rise to the products to exceed the path's largest.", "zero_point_terms": "They are harmonic, from the vibrations of 18 atoms at and around the reacting bonds, with all the others held.", "warnings": "The optimiser's points go through the program's interface for dynamics, which can warn of a trajectory's energy whenever the search jumps to an unrelated structure. A real change of electronic state at a given structure shows against its single point, and is then listed as a doubt."}, "known_errors": ["This sort missed our check against the temperatures at which chlorosilanes begin to exchange Cl for F on fluoride powders, which tests only an order. Over 14 cases, the path's highest point over the free reagent in r²SCAN+rVV10 put 16 of 22 like pairs (73%) in the measured order, where the mark was 75% and chance gives 50%. No other reagent or sort of surface was tested. Si(CH₃)₄, which doesn't react, lay above SiCl₄ on 5 of the 5 fluorides that have both values, where the mark was 5 of 6. No single step's measured barrier was found.", "A search with twice the effort and another seed led DFT to a highest saddle or a product over 0.1 eV lower in 8 of 28 repeated cases (by up to 1.19 eV), and to another sort of outcome in 3. On bare oxides alone, it found a lower one in 4 of 7. A finer k-mesh changed 14 cases' energies by 0.003 eV on average (0.4% of their mean size), and by at most 0.01.", "Molecules and crystals passed our check of the changes between like cases, against measured or tabulated enthalpies, which include the vibrations that these energies lack. r²SCAN+rVV10's mean errors, with their shares of the enthalpies' mean size, were 0.17 eV (5%) for 19 sublimations of halides, 0.10 eV (9%) for 13 gaseous dimers and adducts, 0.31 eV (33%) for 9 gas reactions that each exchange two to four F for Cl (half of it from InF₃ alone) and 0.33 eV (35%) for 4 reactions that form gaseous acetylacetonates. In the first two groups its values mostly lie above the enthalpies. On r²SCAN+rVV10's structures the four shares were 4, 8, 50 and 52% in HSE06-D3(BJ); 11, 10, 39 and 46% in rev-vdW-DF2; 43, 42, 41 and 53% in RPBE; 4, 5, 35 and 24% in ωB97M-V.", "Energies are electronic ones, extrapolated to no smearing, with no zero-point, thermal or entropy terms and no spin–orbit coupling. They hold for this slab and coverage, and the slab's size wasn't varied for this case."], "doubts": ["Some of these results are doubtful; see the notes after them."], "reacting_bonds": {"site_and_mechanism": "Al goes to a bridging F that isn't bonded to that Ca atom", "bonds_to_form": ["C118–Ca16", "Al109–F89"], "bonds_to_break": ["Al109–C118"]}, "outcome": "No saddle was found. The atoms were dragged into the product's bonding, and fell out of it when they were let go. So as far as it was followed, the step needs only the rise to the products apart. The rest of the way to the gas wasn't calculated.", "values": [{"quantity": "rise with no saddle", "definition": "The energy of the products apart less that of the adsorbed complex. r²SCAN+rVV10 found no saddle on the way. The other methods didn't test for one.", "eV": {"r²SCAN+rVV10": 2.67, "HSE06-D3(BJ)": 2.7, "rev-vdW-DF2": 2.32, "RPBE": 1.45, "ωB97M-V": 2.55}, "agreement": "The slab's 4 methods with dispersion span 0.38 eV, or 14% of r²SCAN+rVV10's value.", "zero_point_term_to_add_eV": {"r²SCAN+rVV10": -0.09}}, {"quantity": "adsorption energy", "definition": "The energy of the adsorbed complex less that of the reactants apart. It's negative where the gas binds. That state is a chemically bound adduct, with Al109–F87 formed. Only places near the reacting sites were searched.", "eV": {"r²SCAN+rVV10": -1.6, "HSE06-D3(BJ)": -1.66, "rev-vdW-DF2": -1.26, "RPBE": -0.29, "ωB97M-V": -1.5}, "agreement": "The slab's 4 methods with dispersion agree on the sign, and span 0.40 eV, or 25% of r²SCAN+rVV10's value. RPBE, without dispersion, has the same sign as r²SCAN+rVV10.", "zero_point_term_to_add_eV": {"r²SCAN+rVV10": 0.07}}, {"quantity": "reaction energy", "definition": "The energy of the products apart less that of the reactants apart. It's negative where the step releases energy. The surface after was relaxed from this path's end, and may not be in its lowest form.", "eV": {"r²SCAN+rVV10": 1.08, "HSE06-D3(BJ)": 1.04, "rev-vdW-DF2": 1.07, "RPBE": 1.16, "ωB97M-V": 1.06}, "agreement": "The slab's 4 methods with dispersion agree on the sign, and span 0.04 eV, or 4% of r²SCAN+rVV10's value. RPBE, without dispersion, has the same sign as r²SCAN+rVV10.", "zero_point_term_to_add_eV": {"r²SCAN+rVV10": -0.02}}], "notes": ["Once the gas had left, the ligand moved to another atom, from Ca16 to Ca22, Ca23 and Ca24."], "states": {"about": "All of these are r²SCAN+rVV10's, unless a key names another method. An atom's number is its place in the cell, and a bonded neighbour is any atom within about 1.3 times the sum of the covalent radii, which at a saddle can be a mere contact. Energies count from the surface before the step, with any arriving gas far away. Stiff vibrations are the harmonic ones above 1300 cm⁻¹, of the atoms around the reacting bonds alone. A slab's gap and edges are those of the whole thin slab at its k-points, surface states and underside included, so they aren't the material's own. Where a molecule has no bound empty level, its LUMO is a state of its box. The dipole is the whole cell's, and is positive where its positive end is on top.", "in_order": [{"state": "the surface before the step", "is": "a minimum", "bonded_neighbours_Å": {"Ca16": "F64 2.33, F84 2.35, F65 2.35, F67 2.35, F96 2.35, F87 2.35, F86 2.35", "F89": "Ca23 2.35, Ca24 2.35, Ca22 2.35"}, "bader_charges_e": {"Ca16": 1.7, "F89": -0.85}, "gap_eV": {"r²SCAN+rVV10": 7.54, "HSE06-D3(BJ)": 8.63}, "band_edges_from_the_vacuum_eV": {"r²SCAN+rVV10": {"highest_filled": -8.5, "lowest_empty": -0.96}, "HSE06-D3(BJ)": {"highest_filled": -9.57, "lowest_empty": -0.93}}, "dipole_e_Å": 0.02}, {"state": "the arriving gas", "is": "a molecule of AlC₃H₉", "lengths_Å": {"Al109–C118": 1.95}, "bonded_neighbours_Å": {"Al109": "C110 1.95, C114 1.95, C118 1.95", "C118": "H121 1.09, H119 1.09, H120 1.10, Al109 1.95"}, "bader_charges_e": {"Al109": 2.35, "C118": -0.75}, "homo_lumo_gap_eV": {"r²SCAN+rVV10": 5.76, "HSE06-D3(BJ)": 6.42}}, {"state": "the adsorbed complex", "is": "a minimum off the path, the lowest that was found with the gas whole, which may lie at another site", "energy_eV": -1.6, "lengths_Å": {"Al109–C118": 1.98, "Al109–F87": 1.84, "Al109–Ca16": 3.54}, "bonded_neighbours_Å": {"Ca16": "F65 2.30, F96 2.33, F86 2.33, F64 2.35, F84 2.36, F67 2.36, F87 2.46, C118 3.08", "F87": "Al109 1.84, Ca34 2.46, Ca24 2.46, Ca16 2.46", "Al109": "F87 1.84, C110 1.98, C114 1.98, C118 1.98", "C118": "H120 1.10, H121 1.10, H119 1.10, Al109 1.98, Ca16 3.08"}, "bader_charges_e": {"Ca16": 1.7, "F87": -0.91, "Al109": 2.43, "C118": -0.76, "sum over the atoms from the gas": 0.04}, "gap_eV": {"r²SCAN+rVV10": 5.12, "HSE06-D3(BJ)": 5.76}, "dipole_e_Å": -0.22, "other_bonds_since_the_reactants": "Ca24–C114, Ca34–C110 and F87–Al109 formed"}, {"state": "the path's start", "is": "a minimum", "energy_eV": -1.36, "lengths_Å": {"C118–Ca16": 4.02, "Al109–F89": 1.87, "Al109–C118": 1.98}}, {"state": "the path's end", "is": "no minimum, but the point to which the atoms were dragged", "energy_eV": -0.06, "lengths_Å": {"C118–Ca16": 2.77, "Al109–F89": 1.82, "Al109–C118": 2.59}, "other_bonds_since_the_reactants": "Ca16–H119 and Ca16–H121 formed"}, {"state": "the surface after the step", "is": "a minimum", "lengths_Å": {"C118–Ca16": 4.7}, "stiff_vibrations_per_cm": [1443, 1445, 2896, 2927, 2929], "bonded_neighbours_Å": {"Ca16": "F64 2.33, F86 2.34, F87 2.34, F96 2.35, F84 2.36, F65 2.36, F67 2.38", "C118": "H120 1.11, H121 1.11, H119 1.11, Ca24 2.77, Ca22 2.77, Ca23 2.77"}, "bader_charges_e": {"Ca16": 1.7, "C118": -0.54}, "gap_eV": {"r²SCAN+rVV10": 4.5, "HSE06-D3(BJ)": 5.12}, "band_edges_from_the_vacuum_eV": {"r²SCAN+rVV10": {"highest_filled": -5.57, "lowest_empty": -1.07}, "HSE06-D3(BJ)": {"highest_filled": -6.16, "lowest_empty": -1.03}}, "dipole_e_Å": -0.08, "other_bonds_since_the_reactants": "Ca22–C118, Ca22–H119, Ca23–C118, Ca23–H120, Ca24–C118 and Ca24–H121 formed"}, {"state": "the leaving gas", "is": "a molecule of AlC₂H₆F", "lengths_Å": {"Al109–F89": 1.66}, "bonded_neighbours_Å": {"F89": "Al109 1.66", "Al109": "F89 1.66, C114 1.94, C110 1.94"}, "bader_charges_e": {"F89": -0.89, "Al109": 2.41}, "homo_lumo_gap_eV": {"r²SCAN+rVV10": 6.15, "HSE06-D3(BJ)": 6.69}}]}, "structures": {"about": "Positions in Å of the reacting groups and the atoms that hold them, with the vacuum along +z. The minima and saddles are r²SCAN+rVV10's. The slab is periodic in its plane, so two bonded atoms may be printed a cell apart.", "the path's start": "Ca16 9.96 9.56 13.07; Ca22 9.86 5.74 13.05; Ca23 13.31 3.75 13.05; Ca24 13.31 7.73 13.05; F64 9.97 9.55 10.74; F65 7.74 9.57 12.24; F67 11.09 7.60 12.31; F84 11.06 11.49 12.24; F86 8.80 7.66 13.79; F87 12.19 9.61 13.79; F89 12.17 5.74 14.02; F96 8.86 11.47 13.83; Al109 12.16 5.74 15.89; C110 14.11 5.76 16.26; H111 14.64 4.88 15.89; H112 14.63 6.64 15.86; H113 14.27 5.78 17.34; C114 11.21 4.05 16.25; H115 11.09 3.92 17.33; H116 10.19 4.01 15.84; H117 11.73 3.16 15.89; C118 11.17 7.41 16.25; H119 10.14 7.42 15.87; H120 11.09 7.57 17.33; H121 11.66 8.31 15.86", "the surface after the step": "Ca16 9.96 9.57 13.05; Ca22 9.92 5.74 13.05; Ca23 13.28 3.81 13.05; Ca24 13.28 7.68 13.05; F64 9.96 9.56 10.72; F65 7.74 9.57 12.25; F67 11.08 7.62 12.28; F84 11.06 11.49 12.25; F86 8.83 7.66 13.83; F87 12.16 9.59 13.83; F96 8.85 11.48 13.84; C118 12.16 5.75 14.68; H119 11.18 5.72 15.20; H120 12.68 4.92 15.21; H121 12.62 6.61 15.20"}, "notes_on_the_results": {"doubts": ["The path was followed only to where the leaving halogen is still bonded to the surface, so a saddle may follow, and the rise may be larger.", "In the adsorbed complex, from which the rise with no saddle counts, the gas is bonded to F87 and not to the reacting site. In r²SCAN+rVV10 0.24 eV of that value is its move from there to the path's start."]}, "run_times": ["search for a molecule's low forms with the learned potential OrbMol-v2, 2 runs (10 to 13 atoms): 18 s each on 8 vCPUs (AMD EPYC).", "search for the step's paths with the learned potential PET-MAD and D3(BJ) (121 atoms): 3,016 s on 16 vCPUs (AMD EPYC).", "r²SCAN+rVV10 relaxation, with the learned potential PET-MAD choosing the steps, 7 runs (108 to 121 atoms): 29 to 397 s each on 16 vCPUs (AMD EPYC, Intel Xeon).", "r²SCAN+rVV10 single point, with a search for lower electronic states, 9 runs (108 to 121 atoms): 55 to 208 s each on 16 vCPUs (AMD EPYC, Intel Xeon, Intel Xeon 6975P-C).", "r²SCAN+rVV10 relaxation of a molecule in the DFT code, with the learned potential PET-MAD choosing the steps, 3 runs (10 to 13 atoms): 21 to 89 s each on 8 vCPUs (AMD EPYC, Intel Xeon).", "r²SCAN+rVV10 single point of a molecule in the DFT code, with a search for lower electronic states, 5 runs (10 to 13 atoms): 26 to 487 s each on 8 vCPUs (AMD EPYC, Intel Xeon).", "r²SCAN+rVV10 search for saddles and their ends in the DFT code, with the learned potential PET-MAD choosing the steps (121 atoms): 2,271 s on 16 vCPUs (AMD EPYC).", "rev-vdW-DF2 single point of a molecule in the DFT code, with a search for lower electronic states, 4 runs (10 to 13 atoms): 19 to 72 s each on 8 vCPUs (AMD EPYC, Intel Xeon).", "RPBE single point of a molecule in the DFT code, with a search for lower electronic states, 4 runs (10 to 13 atoms): 11 to 36 s each on 8 vCPUs (AMD EPYC, Intel Xeon).", "HSE06-D3(BJ) single point of a molecule in the DFT code, with a search for lower electronic states, 4 runs (10 to 13 atoms): 29 to 85 s each on 8 vCPUs (AMD EPYC, Intel Xeon).", "ωB97M-V single point of a molecule in the DFT code, with a search for lower electronic states, 2 runs (10 to 13 atoms): 118 to 224 s each on 8 vCPUs (AMD EPYC, Intel Xeon).", "rev-vdW-DF2 single point, with a search for lower electronic states, 3 runs (108 to 111 atoms): 33 to 50 s each on 16 vCPUs (AMD EPYC).", "RPBE single point, with a search for lower electronic states, 3 runs (108 to 111 atoms): 27 to 36 s each on 16 vCPUs (AMD EPYC).", "HSE06-D3(BJ) single point, with a search for lower electronic states (108 atoms): 25 s on one H200.", "ωB97M-V single point, with a search for lower electronic states, 3 runs (108 to 111 atoms): 35 to 44 s each on one H200.", "rev-vdW-DF2 single points on 2 structures in the DFT code, with a search for lower electronic states (121 atoms): 321 s on 16 vCPUs (Intel Xeon).", "RPBE single points on 2 structures in the DFT code, with a search for lower electronic states (121 atoms): 95 s on 16 vCPUs (AMD EPYC).", "HSE06-D3(BJ) single points on 2 structures in the DFT code, with a search for lower electronic states (121 atoms): 30 s on one H100.", "ωB97M-V single points on 2 structures in the DFT code, with a search for lower electronic states (121 atoms): 95 s on one H100.", "r²SCAN+rVV10 force constants by finite differences in the DFT code, 3 runs (108 to 121 atoms): 282 to 1,387 s each on 16 vCPUs (AMD EPYC).", "r²SCAN+rVV10 force constants by finite differences in the DFT code, 2 runs (10 to 13 atoms): 507 to 822 s each on 8 vCPUs (AMD EPYC, Intel Xeon).", "search for bound states with the learned potential PET-MAD and D3(BJ) (121 atoms): 388 s on 16 vCPUs (AMD EPYC).", "HSE06-D3(BJ) single point, with a search for lower electronic states, 2 runs (108 to 111 atoms): 13 to 17 s each on one H100.", "search for low forms with the learned potential PET-MAD and D3(BJ) (111 atoms): 1,068 s on 16 vCPUs (AMD EPYC).", "r²SCAN+rVV10 relaxation of a molecule in the DFT code, with the learned potential OrbMol-v2 choosing the steps, 2 runs (10 to 13 atoms): 20 to 28 s each on 16 vCPUs (AMD EPYC).", "a run of the DFT code that needed more memory, 2 runs (10 to 13 atoms): 31 to 49 s each on 8 vCPUs (AMD EPYC).", "ωB97M-V single point of a molecule in the DFT code, with a search for lower electronic states, 2 runs (10 to 13 atoms): 19 s each on one H200."]}